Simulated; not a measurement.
{"formula": "Cd4As2I3", "space_group": "Pa-3", "property": "a calculation that gave no result", "of": "the gap in HSE06 with spin–orbit coupling, also where it is narrow", "method": {"name": "HSE06 with spin–orbit coupling, starting from the crystal as relaxed in r²SCAN+rVV10", "program": "dft", "in_general": "HSE06 is made self-consistent with spin–orbit coupling, on the ground state's structure, without temperature or zero-point motion. On 19 semiconductors relaxed in r²SCAN, five with Pb or Bi, it missed measured gaps by 0.16 eV on average. Those of the diamond and zinc-blende types were 0.1 to 0.4 eV too narrow, and inverted ones too narrow or closed. In halide perovskites, tested apart, gaps were at least 0.5 eV too narrow. The DFT code gives the levels, and our own scripts find the band edges among them, starting from where r²SCAN has them with the coupling and HSE06 without it."}, "notes": ["Its times may leave out other runs that it had begun."], "structure": {"cell": {"a": 13.018}, "sites": [["Cd", "8c", 0.2174, 0.2174, 0.2174], ["Cd", "24d", 0.0003, 0.244, 0.5332], ["As", "8c", 0.1029, 0.1029, 0.1029], ["As", "8c", 0.4465, 0.4465, 0.4465], ["I", "24d", 0.0619, 0.7427, 0.6879]], "relaxed_in": "r²SCAN+rVV10", "starting_structure": "a measured one from the Crystallography Open Database"}, "notes_on_the_results": {"notes": ["For this cell, the quick way to the hybrid's levels needs more memory than its run had here, and the other way might outlast the hours that it's given."]}, "run_times": {"this_calculation": ["HSE06 single point with band energies (72 atoms, 4 k-points, bands at 1 k-point): 4.5 min on 32 vCPUs (Intel Xeon).", "r²SCAN+SOC single point with band energies (72 atoms, 4 k-points, with a search for the band edges over many further k-points): 7.5 min on 16 vCPUs (AMD EPYC).", "The DFT code, check of an input that wasn't run, unfinished, 2 runs: 34 to 55 s each on 32 vCPUs (Intel Xeon).", "Together these used 5.2 vCPU-hours."]}}